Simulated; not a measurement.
{"formula": "Sr3SnN", "space_group": "Cmmm", "property": "relaxed structure and formation energy", "method": {"name": "r²SCAN+rVV10", "program": "dft"}, "notes": ["A learned potential took the relaxation's first steps, and DFT finished it. No distortion of lower symmetry was looked for, except any that an order of spins or orbitals brings, so the crystal may be unstable against one.", "The values with spin–orbit coupling rest on a further run, with no atom moved. All the others leave it out.", "The hull is built from a list of measured and predicted phases of these elements, in the same method. Most of those were relaxed by a learned potential and then loosely by DFT, which in a few left the potential's cell as it was.", "The states at the Fermi level are averaged over about 0.1 eV.", "A label such as Sr1 counts that element's sites, in the structure's order.", "The formation energy is relative to fcc Sr (ferromagnetic in r²SCAN+rVV10, unlike the real metal; the moments lower that metal by about 8 meV per Sr atom), grey Sn and N₂ molecules."], "caution": "Some of these results are doubtful; see the notes after them.", "structure": {"cell": {"a": 7.376, "b": 14.279, "c": 5.304}, "sites": [["Sr", "4e", 0.25, 0.25, 0], ["Sr", "4g", 0.2451, 0, 0], ["Sr", "4j", 0, 0.1463, 0.5], ["Sn", "4j", 0, 0.3874, 0.5], ["N", "4i", 0, 0.1257, 0]], "relaxed_in": "r²SCAN+rVV10", "before_relaxation": {"source": "a calculated one from the Alexandria database", "space_group": "Cmmm", "cell": {"a": 7.456, "b": 14.498, "c": 5.356}, "sites": [["Sr", "4e", 0.25, 0.25, 0], ["Sr", "4g", 0.243, 0, 0], ["Sr", "4j", 0, 0.1452, 0.5], ["Sn", "4j", 0, 0.387, 0.5], ["N", "4i", 0, 0.1259, 0]]}}, "values": {"formation_energy_eV_per_atom": -0.813, "energy_above_hull_meV_per_atom": 14, "cohesive_energy_eV_per_atom": 3.63, "band_gap_eV": 0.0, "states_at_fermi_level_per_eV_per_atom": 0.08, "unenhanced_sommerfeld_coefficient_mJ_per_K2_per_mol_of_atoms": 0.18, "density_g_per_cm3": 4.7, "volume_Å3_per_atom": 27.93, "magnetic_order": "none", "formation_energy_with_spin_orbit_eV_per_atom": -0.814, "band_gap_with_spin_orbit_eV": 0.0, "states_at_fermi_level_with_spin_orbit_per_eV_per_atom": 0.08, "dimensions_of_bonding": 3, "is_polar": false, "nearest_neighbours_Å": {"Sr–N": 2.55, "Sn–Sn": 3.22}, "neighbours": {"Sr1": "2 N at 2.56 Å (180° apart), 8 Sr (4 at 3.55, 2 at 3.57 and 2 at 3.69 Å) and 4 Sn at 3.78 Å", "Sr2": "2 N at 2.55 Å (90° apart), 3 Sr (2 at 3.57 and 1 at 3.62 Å) and 4 Sn at 3.63 Å", "Sr3": "2 N at 2.67 Å (167° apart), 3 Sn (1 at 3.44 and 2 at 3.72 Å) and 4 Sr at 3.55 Å", "Sn": "1 Sn at 3.22 Å and 11 Sr at 3.44 to 3.78 Å", "N": "6 Sr (2 at 2.55, 2 at 2.56 and 2 at 2.67 Å) [NSr₆ octahedron, angles 86 to 94°]"}, "lowest_mixture_of_other_formulas": [{"formula": "Sr7Sn3N2", "space_group": "Pmna", "share_of_atoms": 0.8, "formation_energy_eV_per_atom": -0.853, "structure_is_from": "OQMD"}, {"formula": "Sr2N", "space_group": "R-3m", "share_of_atoms": 0.2, "formation_energy_eV_per_atom": -0.724, "structure_is_from": "the Materials Project"}], "energy_above_that_mixture_meV_per_atom": 14}, "notes_on_the_results": {"notes": ["Another structure of this formula, one from OQMD in space group Pm-3m, lies 3 meV per atom below the crystal, which counts as a tie, and its volume is about 2% larger.", "No moments survive from a start with parallel spins.", "It has no gap, as the valence and conduction bands overlap, by at least 0.41 eV.", "With spin–orbit coupling it has no gap, as the valence and conduction bands overlap by at least 0.31 eV. Without it there is none, as they overlap by at least 0.41 eV. The two overlaps come from different k-points, so a change in them needn't all be the coupling's.", "Its bands, in r²SCAN+rVV10, touch or overlap only slightly, and that functional can close a real gap."], "on_the_method": {"known_error": "On compounds with a large volume per atom in our tests, it missed measured formation enthalpies by 0.06 eV per atom and volumes by 1.7% on average. Its competing phases and elements may have used any of our builds. Put on one zero, their energies agreed within 0.13 meV per atom in nine of ten, but about one magnetic run in fifty ended in another state."}}, "run_times": {"relaxation_and_ground_state": ["The learned potential PET-MAD, first guess at the structure, which DFT may not use (10 atoms): 12 s on 4 vCPUs (Intel Xeon).", "r²SCAN+rVV10 single point, 2 runs (10 atoms): 9 s (120 k-points, light settings) and 16 s (45 k-points, spin-polarised) on 4 vCPUs.", "r²SCAN+rVV10 single point, 2 runs (10 atoms): 7 s (120 k-points, spin-polarised, light settings) and 8 s (320 k-points) on 16 vCPUs (AMD EPYC).", "r²SCAN+rVV10 relaxation, 2 runs (10 atoms): 8 s (64 k-points, 5 steps) and 9 s (144 k-points, 4 steps) on 16 vCPUs (AMD EPYC).", "r²SCAN+rVV10 single point with band energies, 4 runs (10 atoms, 160 k-points): from 9 s (bands at 22 k-points) to 19 s (bands at 453 k-points) on 16 vCPUs, summing to 56 s.", "r²SCAN+rVV10 single point with density of states (10 atoms, 64 k-points, 512-point k-mesh for the density of states): 13 s on 16 vCPUs (Intel Xeon).", "r²SCAN+rVV10+SOC single point with density of states (10 atoms, 64 k-points, 512-point k-mesh for the density of states): 35 s on 16 vCPUs (Intel Xeon).", "r²SCAN+rVV10+SOC single point with band energies (10 atoms, 64 k-points, bands at 13 k-points): 9 s on 16 vCPUs (AMD EPYC).", "Together these used 41 vCPU-minutes."]}}